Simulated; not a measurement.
{"property": "XPS core-level shifts at a defect", "host": "zinc-blende BAs", "formula": "BAs", "space_group": "F-43m", "defect": "Ge on a site of B", "symbol": "Ge_B(+1)", "charge": 1, "series": ["Core-level shifts of the host's atoms around a guest on a site of B in zinc-blende BAs"], "method": "Every value is calculated by DFT, and not measured, in the plane-wave PAW program VASP 6.6.1. The cell has 216 sites, on a lattice from r²SCAN in our DFT code, with one mean-value k-point, a cutoff of 410 eV, a finer grid for the density than usual and the PAW files As_GW, B_GW and Ge_d_GW. The start is the lowest state of this charge in an earlier search of many sites, shapes and spins, in r²SCAN and HSE06. Its relaxation is in the meta-GGA r²SCAN, as a closed shell. That state's bonds, charges and core levels are used to choose at most three atoms, within 5.5 Å of the defect. On that structure, r²SCAN, the screened hybrid HSE06 and the GGA PBEsol give each one's binding energy as the difference of two total energies (ΔSCF), without and with a whole core hole. Its electron leaves the cell, the valence electrons relax, and the atoms and the other core electrons are held. The hole has no spin, and there is no spin–orbit coupling. Such an energy holds a constant of the PAW file, so only its shift is given, from a reference in the same supercell. Our own code aligns each cell with the perfect one by its far atoms' core levels, and takes out the potential of a charged defect's images, as Kumagai and Oba's point charges (Phys. Rev. B 89, 195205) in the crystal's calculated static permittivity. Bader charges are from critic2, with the smooth valence density summed in the whole density's basins, so they can differ from all-electron ones. The warm-ups start from neutral atoms' density, which in a charged cell draws a harmless warning from VASP's mixer (BRMIX).", "definitions": "A positive shift is to a higher binding energy. It's that between two peaks of one sample, with one Fermi level, in the limit of few defects. A defect that moves the Fermi level also moves all the peaks together, which isn't counted. A charged defect's own potential is counted, with no screening by free carriers or by a nearby defect of the other sign. The initial-state part is from the Kohn–Sham core level in the ground state, and the screening part is the rest, which is negative where the electrons screen the hole better than at the reference. The final state is the one that an SCF with a closed shell reached, and there are no satellites, widths or intensities. Few atoms lie beside a dilute defect, so a shift doesn't show that its peak could be seen. A small v is a vacancy.", "lab_check": "This method missed its lab check, whose mark was a mean miss of 25%. On 36 shifts of a host's atom with one or two known bonds changed, r²SCAN's mean miss was 0.63 eV, or 56% of the measured shifts' mean size (59% in HSE06 and 52% in PBEsol). Of the 34 that were measured at 0.3 eV or more, it gave 33 the right sign and 1 almost no shift, but it gave the smaller shift of Si–H in silicon the wrong sign. All are lines of O, C, Si, Ge or As, so no metal's line was checked, and none was measured at a lone defect in a bulk crystal. They are of the same bond at a surface, at an interface or in a film, where its strain, screening and charge differ. Our shift was too large in 13 of the 14 where our defect was charged (mostly O–H), and too small in 15 of the 22 where it was neutral. On 6 shifts between two forms of a guest, mostly in heavily doped or implanted samples, r²SCAN's mean miss was 2.55 eV (89%), with every sign right. Most of that miss is from two shifts in SiO₂ between forms of opposite charge, which it made about 2.5 times too large.", "known_error": "In our tests in r²SCAN, a cell about twice as large moved 35 shifts at 16 charged defects by a mean 0.02 eV (1.5% of their mean size) and at most 0.08, and 12 shifts at 6 neutral ones by a mean 0.04 eV (6%) and at most 0.15, at a deep defect in silicon. A cutoff of 600 eV with harder PAW files for the light elements moved 20 shifts by a mean 0.01 eV (0.7%). Like atoms' core levels in the perfect cells differ by up to 0.04 eV, and mostly by under 0.01, so a shift of under 0.1 eV means little. Searching 47 defects again, with three times the random moves, found a state that was over 0.1 eV lower at 5 of their 154 stable charges (3%), all in oxides.", "notes": ["Ge's own line isn't given, as this defect is the reference for Ge's other forms in this crystal.", "With one k-point, atoms that should be alike beside a deep defect in silicon can differ in their places and shifts, and the most shifted of them is the one given. This host has shown the same error.", "This PAW file for As freezes the shallow 3d shell that holds the hole, which can put its shifts off, above all beside O or F. ", "In our test on one pair of gas molecules, the frozen core of this PAW file for B made the B 1s shift 7% larger than all-electron ΔSCF's in PySCF."], "lines": [{"line": "As 3d", "atom": "As5", "which": "the As whose bonds the defect changes most, or one of several such, which is on or near a site of its own, 2.3 Å from the nearest part of the defect", "neighbours_in_r²SCAN": "3 B at 2.05 Å and 1 Ge at 2.32 Å", "against": "the line of As in the perfect crystal", "shift_eV": {"r²SCAN": 0.6, "HSE06": 0.61, "PBEsol": 0.58}, "agreement_between_methods": "The three methods agree on the sign. They span 0.03 eV, or 5% of their mean size.", "parts_in_r²SCAN_eV": {"initial_state": 0.67, "screening": -0.07}, "alignment_and_images_included_in_r²SCAN_eV": 0.32, "reference_sites_in_r²SCAN": [{"neighbours": "4 B at 2.07 Å", "Bader_charge_e": -0.18}]}, {"line": "B 1s", "atom": "B6", "which": "of the B at and around the defect, the one with the largest initial-state shift, which is on or near a site of its own, 3.4 Å from the nearest part of the defect", "neighbours_in_r²SCAN": "4 As at 2.05 to 2.08 Å", "against": "the line of B in the perfect crystal", "shift_eV": {"r²SCAN": 0.45, "HSE06": 0.45, "PBEsol": 0.43}, "agreement_between_methods": "The three methods agree on the sign. They span 0.02 eV, or 5% of their mean size.", "parts_in_r²SCAN_eV": {"initial_state": 0.45, "screening": 0.0}, "alignment_and_images_included_in_r²SCAN_eV": 0.31, "reference_sites_in_r²SCAN": [{"neighbours": "4 As at 2.07 Å", "Bader_charge_e": 0.18}]}], "structure_in_r²SCAN": {"shape": "One Ge lies on a 4-fold site of B, with 4 As at 2.32 Å.", "largest_force_eV_per_Å": 0.02, "triplet_above_the_closed_shell_at_this_structure_and_k_point_eV": 1.73, "nearest_and_most_shifted_atoms": {"columns": "atom, x, y and z (Å from the defect's middle), and initial-state shift (eV; As 3d and B 1s) from its own site in the perfect crystal, or for one of the defect's own atoms from its reference", "rows": ["Ge1 0.000 0.000 0.000 –", "As2 1.340 1.340 1.335 +0.66", "As3 -1.335 1.340 -1.340 +0.66", "As4 1.340 -1.335 -1.340 +0.66", "As5 -1.339 -1.338 1.339 +0.67", "B6 0.007 -2.435 2.436 +0.45", "B7 -2.436 -2.435 -0.007 +0.45", "B8 -2.436 0.007 2.436 +0.45", "B9 -0.003 -2.435 -2.439 +0.45", "B10 2.439 -2.435 0.003 +0.45", "B11 -2.435 -0.003 -2.439 +0.45", "B12 2.439 -0.003 2.435 +0.45", "B13 -2.435 2.439 0.004 +0.45", "B14 -0.003 2.439 2.435 +0.45", "B15 2.439 0.009 -2.439 +0.45", "B16 0.009 2.439 -2.439 +0.45"]}, "primitive_cell_Å": ["2.3922 -2.3922 0.0000", "-2.3922 0.0000 -2.3922", "2.3922 2.3922 0.0000"], "supercell_matrix": [[-3, 0, 3], [-3, 0, -3], [-3, -6, -3]], "nearest_image_Å": 14.4}, "run_times": ["r²SCAN relaxation in VASP, with core levels and a triplet's single point (216 atoms): 699 s on 16 vCPUs (AMD EPYC).", "r²SCAN relaxation of the perfect cell in VASP, with core levels (216 atoms): 228 s on 16 vCPUs (AMD EPYC).", "r²SCAN single point in VASP, and its Bader charges in critic2, 2 runs (216 atoms): 495 to 566 s each on 16 vCPUs (Intel Xeon).", "r²SCAN single points without a core hole and with each, in VASP, from a semilocal warm-up, 3 runs (216 atoms): 475 to 769 s each on 16 vCPUs (AMD EPYC, Intel Xeon).", "HSE06 single point without a core hole, in VASP, from a semilocal warm-up, 2 runs (216 atoms): 681 to 911 s each on 16 vCPUs (AMD EPYC).", "HSE06 single point with a core hole, in VASP, from a semilocal warm-up, 4 runs (216 atoms): 729 to 1,376 s each on 16 vCPUs (AMD EPYC, Intel Xeon).", "PBEsol single points without a core hole and with each, in VASP, from a semilocal warm-up, 3 runs (216 atoms): 270 to 325 s each on 16 vCPUs (AMD EPYC).", "PBEsol single point without a core hole, in VASP, from a semilocal warm-up (216 atoms): 133 s on 16 vCPUs (AMD EPYC)."]}